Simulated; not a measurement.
{"formula": "Hf4BiSbAs2", "space_group": "P-6m2", "property": "orbital make-up of the electronic states", "method": {"name": "r²SCAN, with Löwdin's projections of the states", "program": "our DFT code", "known_error": "In our tests on 61 crystals, our DFT code and VASP agreed within 0.05 eV on a centre and 1 point on a share nine times in ten, but another choice of orbitals often changes a share by 10 to 60% of itself, and typically moves a centre by 0.1 eV, or by 0.3 for an early metal's d and 0.7 for a metal's p."}, "notes": ["Our DFT code projects the states on free atoms' orbitals, made orthogonal by Löwdin's method, and our own script averages over energy, so counts and shares are approximate.", "A shell's centre is the mean energy of the middle 80% of its filled states, over all its element's atoms, and its marks are the means around their 10% and 90% points. Its count includes its share of the bonds, so a formally empty shell has one too.", "Energies are from the Fermi level, and states are counted down to −17 eV. A shell may have gaps between its marks, so its centre is a mean and needn't be a level. Weight in a distant band can pull a mark far out, and the centre too.", "Densities of states are of both spins, and are converged to about 5%, except beside narrow peaks and in dips. Those at the Fermi level are averaged over about 0.1 eV, so beside a steep edge they take in its tail.", "The rest of the states lies in shells that aren't named, such as most elements' outer s, or in no orbital, as between the atoms. Most metals' empty p shells aren't projected on, so their neighbours' counts and shares take in part of that weight.", "These states are calculated without spin–orbit coupling, which would split Bi 6p, Hf 5d and Sb 5p."], "structure": {"cell": {"a": 3.92, "c": 13.238}, "sites": [["Hf", "2g", 0, 0, 0.3591], ["Hf", "2h", "1/3", "2/3", 0.1486], ["Bi", "1a", 0, 0, 0], ["Sb", "1d", "1/3", "2/3", 0.5], ["As", "2i", "2/3", "1/3", 0.253]], "relaxed_in": "r²SCAN", "starting_structure": "a calculated one from the Open Quantum Materials Database"}, "values": {"filled_shells": {"Hf 5d": {"electrons_per_atom": 3.2, "centre_eV": -3.0, "lower_mark_eV": null, "upper_mark_eV": -0.5}, "Bi 6s": {"electrons_per_atom": 1.6, "centre_eV": -11.55, "lower_mark_eV": -12.4, "upper_mark_eV": -9.6}, "Bi 6p": {"electrons_per_atom": 3.6, "centre_eV": -3.16, "lower_mark_eV": -5.4, "upper_mark_eV": -1.3}, "Sb 5s": {"electrons_per_atom": 1.5, "centre_eV": -10.13, "lower_mark_eV": -10.8, "upper_mark_eV": -7.9}, "Sb 5p": {"electrons_per_atom": 3.7, "centre_eV": -3.31, "lower_mark_eV": -5.5, "upper_mark_eV": -1.6}, "As 4s": {"electrons_per_atom": 1.4, "centre_eV": -12.43, "lower_mark_eV": -13.3, "upper_mark_eV": -10.6}, "As 4p": {"electrons_per_atom": 3.7, "centre_eV": -4.5, "lower_mark_eV": -6.1, "upper_mark_eV": -3.0}}, "states_at_the_fermi_level_per_eV_per_atom": 0.24, "mean_states_per_eV_per_atom_in_ranges_from_the_fermi_level": {"−1.5 to 0 eV": 0.41, "−0.3 to 0 eV": 0.23, "0 to 0.3 eV": 0.23, "0 to 1.5 eV": 0.45}, "shares_at_the_fermi_level_percent": {"Hf 5d": 90, "As 4p": 2, "Bi 6p": 2, "Sb 5p": 2, "the rest": 4}, "states_at_the_fermi_level_per_eV_per_atom_of_its_element": {"Hf 5d": 0.43, "Bi 6s": 0.006, "Bi 6p": 0.035, "Sb 5s": 0.004, "Sb 5p": 0.031, "As 4s": 0.001, "As 4p": 0.02}}, "ground_state": {"method": "r²SCAN", "program": "our DFT code", "energy_above_hull_meV_per_atom": 0, "magnetic_order": "none"}, "notes_on_the_results": {"notes": ["Part of Hf 5d lies far down, among the s bands, which pull its lower mark down to −8.4 eV, so that isn't given as a value.", "Within 1.5 eV of the Fermi level the density of states, per eV and atom and averaged over about 0.1 eV, is highest (0.94) at the upper end of that range. Within 1.5 eV of the Fermi level it is lowest (0.20) at −0.10 eV."]}, "run_times": {"this_property": ["Our DFT code, r²SCAN single point with density of states (8 atoms, 363 k-points, 1,805-point k-mesh for the density of states): 91 s on 4 vCPUs (AMD EPYC)."]}}